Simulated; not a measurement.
{"formula": "Zr6PdC4", "space_group": "Cmcm", "property": "relaxed structure and formation energy", "method": {"name": "r²SCAN", "program": "dft", "known_error": "On alloys and other crystals with few anions or none in our tests, it missed measured formation enthalpies by 0.05 eV per atom and volumes by 1.5% on average. Its competing phases and elements may have used any of our builds. Put on one zero, their energies agreed within 0.13 meV per atom in nine of ten, but about one magnetic run in fifty ended in another state."}, "notes": ["A learned potential took the relaxation's first steps, and DFT finished it. No distortion of lower symmetry was looked for, except any that an order of spins or orbitals brings, so the crystal may be unstable against one.", "The hull is built from a list of measured and predicted phases of these elements, in the same method. Most of those were relaxed by a learned potential and then loosely by DFT, which in a few left the potential's cell as it was.", "In our tests the cohesive energies of 22 transition metals missed by 0.4 eV per atom on average, and a compound carries its elements' errors in proportion.", "The states at the Fermi level are averaged over about 0.1 eV.", "A label such as Zr1 counts that element's sites, in the structure's order.", "Our list of phases has no other structure of this formula, so none was compared."], "values": {"formation_energy_eV_per_atom": -0.905, "energy_above_hull_meV_per_atom": 3, "cohesive_energy_eV_per_atom": 7.15, "band_gap_eV": 0.0, "states_at_fermi_level_per_eV_per_atom": 0.32, "unenhanced_sommerfeld_coefficient_mJ_per_K2_per_mol_of_atoms": 0.76, "density_g_per_cm3": 6.97, "volume_Å3_per_atom": 15.21, "magnetic_order": "none", "dimensions_of_bonding": 3, "is_polar": false, "nearest_neighbours_Å": {"Zr–C": 2.26, "Zr–Pd": 2.64}, "neighbours": {"Zr1": "6 C (2 at 2.39 and 4 at 2.40 Å) and 12 Zr at 3.19 to 3.38 Å [ZrC₆ octahedron]", "Zr2": "2 C at 2.38 Å (144° apart), 2 Pd at 2.64 Å and 10 Zr (4 at 3.27, 2 at 3.37 and 4 at 3.58 Å) [1 more Pd at 3.56 Å]", "Zr3": "5 C (1 at 2.28, 2 at 2.38 and 2 at 2.40 Å), 12 Zr at 3.23 to 3.58 Å and 1 Pd at 3.31 Å", "Zr4": "3 C (1 at 2.26 and 2 at 2.28 Å), 2 Pd at 2.80 Å and 10 Zr at 3.19 to 3.52 Å", "Pd": "8 Zr (2 at 2.64, 4 at 2.80 and 2 at 3.31 Å)", "C1 and C2": "6 Zr at 2.26 to 2.40 Å"}, "shortest_distances_of_other_pairs_Å": {"Pd–Pd": 3.37}, "lowest_mixture_of_other_formulas": [{"formula": "Zr6C5", "space_group": "C2/m", "share_of_atoms": 0.667, "formation_energy_eV_per_atom": -0.975, "structure_is_from": "Alexandria"}, {"formula": "ZrPd", "space_group": "Cmcm", "share_of_atoms": 0.182, "formation_energy_eV_per_atom": -0.68, "structure_is_from": "the Materials Project"}, {"formula": "Zr3C2", "space_group": "Fddd", "share_of_atoms": 0.151, "formation_energy_eV_per_atom": -0.885, "structure_is_from": "OQMD"}], "energy_above_that_mixture_meV_per_atom": 3}, "structure": {"cell": {"a": 3.368, "b": 11.197, "c": 17.746}, "sites": [["Zr", "4a", 0, 0, 0], ["Zr", "4c", 0, 0.1544, 0.25], ["Zr", "8f", 0, 0.2761, 0.5775], ["Zr", "8f", 0, 0.4597, 0.1507], ["Pd", "4c", 0, 0.8361, 0.25], ["C", "8f", 0, 0.0893, 0.1221], ["C", "8f", 0, 0.3609, 0.0395]], "relaxed_in": "r²SCAN", "before_relaxation": {"source": "a calculated one from the Alexandria database", "space_group": "Cmcm", "cell": {"a": 3.378, "b": 11.249, "c": 17.808}, "sites": [["Zr", "4a", 0, 0, 0], ["Zr", "4c", 0, 0.1532, 0.25], ["Zr", "8f", 0, 0.2754, 0.5774], ["Zr", "8f", 0, 0.4601, 0.1501], ["Pd", "4c", 0, 0.8365, 0.25], ["C", "8f", 0, 0.0898, 0.1223], ["C", "8f", 0, 0.3609, 0.0395]]}}, "notes_on_the_results": {"notes": ["Through its 2 to 6 C, each Zr shares edges with 0 to 12 Zr, and corners with 6 to 10 Zr (Zr–C–Zr 89 to 179°). That count leaves out Pd.", "The formation energy is relative to ω-Zr (lower in r²SCAN than its usual form), fcc Pd (ferromagnetic in r²SCAN, unlike the real metal; the moments lower that metal by about 10 meV per Pd atom) and graphite.", "No lower state came from starting with parallel spins."]}, "run_times": {"relaxation_and_ground_state": ["The learned potential PET-MAD, first guess at the structure, which DFT may not use (22 atoms): 15 s on 4 vCPUs (AMD EPYC).", "r²SCAN single point, 2 runs (22 atoms): 30 s (96 k-points, light settings) and 45 s (40 k-points, spin-polarised) on 4 vCPUs (Intel Xeon).", "r²SCAN single point, 3 runs (22 atoms): from 16 s (96 k-points, spin-polarised, light settings) to 21 s (300 k-points) on 16 vCPUs (Intel Xeon), summing to 55 s.", "r²SCAN relaxation (22 atoms, 160 k-points, 5 steps): 46 s on 16 vCPUs (Intel Xeon).", "r²SCAN single point with band energies (22 atoms, 160 k-points, bands at 143 k-points): 39 s on 16 vCPUs (Intel Xeon).", "Together these used 43 vCPU-minutes."]}}